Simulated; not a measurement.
{"formula": "Cd3SeS2", "space_group": "Fdd2", "property": "dielectric response", "method": {"name": "r²SCAN perturbation theory for the field, and r²SCAN+rVV10 finite displacements for the vibrations, at 0 K", "program": "dft", "known_error": "In our tests against measurements, in r²SCAN, electronic permittivities of main-group and closed-shell compounds were typically 4% too high (65 crystals), and static ones under 20 were 4% off (85, mostly measured at room temperature)."}, "notes": ["In our tests on crystals that have gaps under 1.5 eV and no Pb or Bi, the electronic permittivity was up to 40% off.", "The indices and the reflectance, at normal incidence, hold well below the gap and above the vibrations, and the polarisability is by Clausius and Mossotti's relation. A single permittivity is a mean over directions, and the single index and the reflectance follow from the mean electronic permittivity. The principal indices are listed lowest first, and the birefringence is their spread.", "Tensors have x along a and y in the plane of a and b, and a Born tensor is that of the atom at its site's listed position, with a row for each direction of the field. An element's sites are numbered in the structure's order.", "The listed frequencies are harmonic, at Γ and transverse, with each degenerate set given once. Stability away from Γ wasn't calculated.", "The static permittivity is for a cell that keeps its shape, so it leaves out any part from a piezoelectric strain.", "The remaining notes are on the crystal's structure and ground state.", "The gap in r²SCAN+rVV10 is typically 20 to 30% too narrow, by our tests."], "caution": "Some of these results are doubtful; see the notes after them.", "structure": {"cell": {"a": 8.391, "b": 25.18, "c": 11.857}, "sites": [["Cd", "16b", 0.0003, 0.2462, 0], ["Cd", "16b", 0.007, 0.0815, 0.5045], ["Cd", "16b", 0.0073, 0.4174, 0.5066], ["Se", "16b", 0.0007, 0.3317, 0.1283], ["S", "8a", 0, 0, 0.1292], ["S", "8a", 0, 0, 0.6293], ["S", "16b", 0.0004, 0.1656, 0.1284]], "relaxed_in": "r²SCAN+rVV10", "starting_structure": "a calculated one from the Alexandria database"}, "values": {"static_permittivity": 9.27, "electronic_permittivity": 5.83, "ionic_permittivity": 3.44, "refractive_index": 2.41, "principal_refractive_indices": [2.413, 2.414, 2.416], "birefringence": 0.003, "reflectance_below_the_gap": 0.172, "electronic_polarisability_Å3_per_formula_unit": 23.1, "static_permittivity_tensor": [[9.27, 0, 0], [0, 9.26, 0], [0, 0, 9.27]], "electronic_permittivity_tensor": [[5.83, 0, 0], [0, 5.82, 0], [0, 0, 5.84]], "born_charges_e": [{"site": "Cd1", "mean": 2.21, "tensor": [[2.2, 0, 0], [0, 2.24, 0.03], [0.01, 0.02, 2.2]]}, {"site": "Cd2", "mean": 2.19, "tensor": [[2.19, 0.01, 0.02], [-0.02, 2.19, 0.01], [0.03, 0.04, 2.19]]}, {"site": "Cd3", "mean": 2.21, "tensor": [[2.22, -0.02, 0.02], [0.02, 2.18, -0.01], [0.03, 0.01, 2.21]]}, {"site": "Se", "mean": -2.05, "tensor": [[-2.05, 0, 0.01], [0.02, -2.06, -0.01], [0.01, 0, -2.03]]}, {"site": "S1", "mean": -2.26, "tensor": [[-2.27, -0.08, 0], [0.03, -2.27, 0], [0, 0, -2.25]]}, {"site": "S2", "mean": -2.3, "tensor": [[-2.27, 0.08, 0], [-0.03, -2.33, 0], [0, 0, -2.29]]}, {"site": "S3", "mean": -2.28, "tensor": [[-2.29, 0.01, 0.02], [-0.03, -2.26, 0.02], [0.02, -0.03, -2.29]]}], "infrared_active_frequencies_cm-1": [30, 31, 41, 41, 44, 46, 47, 51, 53, 54, 56, 58, 58, 67, 70, 71, 94, 127, 128, 129, 131, 133, 136, 177, 177, 178, 180, 180, 181, 187, 187, 189, 247, 248, 248, 250, 259, 261, 265, 266, 268, 270, 271, 279, 280, 282, 283, 286, 287, 292, 294], "permittivity_that_each_adds": [0.0, 0.0, 0.0, 0.0, 0.0, 0.0, 0.0, 0.0, 0.0, 0.0, 0.0, 0.0, 0.0, 0.0, 0.0, 0.0, 0.0, 0.0, 0.0, 0.0, 0.0, 0.0, 0.0, 0.49, 0.51, 0.48, 0.1, 0.08, 0.0, 0.01, 0.09, 0.03, 0.5, 0.4, 0.43, 0.07, 0.02, 0.13, 0.01, 0.01, 0.01, 0.0, 0.01, 0.0, 0.02, 0.01, 0.0, 0.0, 0.0, 0.01, 0.0], "other_optical_frequencies_cm-1": [40, 42, 45, 48, 55, 68, 92, 128, 135, 147, 182, 186, 192, 261, 262, 278, 281, 284], "highest_polar_longitudinal_frequency_cm-1": 297}, "ground_state": {"method": "r²SCAN+rVV10", "program": "dft", "energy_above_hull_meV_per_atom": 5, "magnetic_order": "none"}, "notes_on_the_results": {"notes": ["The least direct gap is only 1.32 eV in r²SCAN+rVV10, whose gaps are usually too narrow, so the electronic permittivity and the figures that grow with it may be too large. In our tests r²SCAN's ε∞ was 7% above measurement in GaAs, but 29% in Cu₂O, whose band edge has d states.", "Of the 3.44 that the ions add to the mean permittivity, 0.51 comes from the vibration at 177 cm⁻¹ (kinetic energy 72% Se and 27% Cd), 0.50 from that at 247 cm⁻¹ (81% S and 15% Cd) and 0.49 from that at 177 cm⁻¹ (65% Se and 33% Cd). The polar vibrations' mean frequency, weighted by what each adds and taken over inverse squares, is 204 cm⁻¹.", "The lowest optical vibration's kinetic energy is 69% Cd and 24% Se, and the highest one's 88% S and 12% Cd."]}, "run_times": {"this_property": ["r²SCAN+rVV10 finite-difference Γ-point phonons with their ground state (24 atoms, 48 k-points): 8.5 min on 16 vCPUs (AMD EPYC).", "r²SCAN DFPT permittivity and Born charges with their ground state (24 atoms, 48 k-points, 160-point k-mesh for the density and further k-points of its own for the field's response): 4.7 min on 16 vCPUs (AMD EPYC).", "Together these used 3.5 vCPU-hours."]}}